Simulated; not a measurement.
{"material": "Fm-3m NiSi₂(111) on Fm-3m Pd(111)", "family": "joints between two conductors", "design": {"substrate": "Pd", "film": "NiSi2", "fit": 1}, "method": "One abrupt interface between two stoichiometric slabs in vacuum, at 0 K, with the film strained to the substrate. Indices are on the axes of each space group's standard setting. Each crystal was relaxed beforehand in r²SCAN+rVV10 in VASP. The learned potential PET-MAD ranked its faces and endings, and with D3 chose the arrangement, and but for magnetic metals and some other magnets set the film's thinning and inner displacements and each slab's far face, which DFT holds as they are. r²SCAN+rVV10 in our DFT code (PAW, 480 eV, dipole correction) relaxed up to 6 Å on each side of the interface, and the same atoms of each slab alone, for up to three pairs of endings. The values are those of the pair with the highest work of separation less the cost of its two cuts, which is the potential's less what the bare slabs gain in DFT.", "check_against_measurements": {"summary": "The works were compared with published values for 30 pairs. The 6 pairs of solid elements, whose values rest on estimated surface energies, were 0.27 J/m² off (root mean square), but the 24 of a metal on a carbide, nitride or boride, mostly measured as liquid drops and then raised by 28% (the median by which the solid metals' calculated surface energies exceed their liquids' measured surface tensions), were 1.3 J/m² too high on average, and their differences hardly beat predicting none (1.15 against 1.26 J/m²). The work functions of 41 faces, nearly all of elements, were 0.31 eV off, and 0.11 eV too low on average. Works between other compounds, and the distance, are unchecked. About a fifth of the library was added after this comparison: most of its magnets, ordered alloys and semimetals, every crystal of over 24 atoms, and those with Pr, Nd or a noble gas.", "properties": {"work of separation": {"bar": "missed, with an error in a change of 1.18 J/m², against a bar of 0.45 and 1.44 for predicting no change", "least_change_taken_as_resolved": "1.45 J/m²"}, "contact potential": {"bar": "missed, with an error in a change of 0.41 eV, against a bar of 0.30 and 0.82 for predicting no change", "least_change_taken_as_resolved": "0.45 eV"}}}, "warnings": ["Nothing tests how far the two crystals would react in time, or whether this interface could be grown. Other faces, endings or oxygen contents can give very different values."], "substrate": {"formula": "Pd", "space_group": "Fm-3m", "lattice_lengths_A": [3.897, 3.897, 3.897], "face": "(111)", "cells_in_the_ending": 1, "outer_planes_before_relaxing": "Pd, Pd at 2.3 Å", "bare_work_function_eV": 5.33}, "film": {"formula": "NiSi2", "space_group": "Fm-3m", "lattice_lengths_A": [5.375, 5.375, 5.375], "face": "(111)", "cells_in_the_ending": 1, "outer_planes_before_relaxing": "Si, Ni at 0.8 Å, Si at 1.6 Å", "on_the_relaxed_bare_face": "each element's outermost atom lies at a depth of 0.0 Å for Si and 0.7 Å for Ni", "note": "The lattice lengths are the unstrained crystal's, and the bare levels the strained film's.", "bare_work_function_eV": 4.59}, "fit": "7 cells of NiSi₂(111) on 13 of Pd(111), with [12-3] along [3-41], in 85.5 Å² and 162 atoms; the film is strained by −1.2% and −1.2% in the plane and +1.0% along its normal", "values": {"work_of_separation_J_per_m2": 4.11, "shortest_distance_across_A": 2.22, "contact_potential_eV": -0.74}, "standard_errors": {}, "definitions": {"work_of_separation_J_per_m2": "The energy to part the interface into two relaxed slabs, with the film still strained.", "shortest_distance_across_A": "The shortest distance between an atom of the substrate and one of the film.", "contact_potential_eV": "The film's work function less the substrate's, on the bare faces that join."}, "search": ["the learned potential PET-MAD, with D3's dispersion, relaxed 32 placings, and has a work of separation of 4.51 J/m² for this one", "NiSi₂ ends, before relaxing and in one cell of its face, in Si, Ni at 0.8 Å, Si at 1.6 Å"], "other_endings": [], "bonding": "shortest distance across 2.22 Å (Si–Pd, the film's atom first); contacts within 1.17 times their covalent radii and 0.7 Å of both atoms' shortest: Si–Pd 29.2 per nm² at 2.22–2.92 Å, Ni–Pd 10.5 per nm² at 2.65–2.84 Å", "structure": {"cell_A": [[-2.756, 9.546, 0.0], [-6.889, -7.16, 0.0], [0.0, 0.0, 38.4]], "symbols": "Pd Pd Pd Pd Pd Pd Pd Pd Pd Pd Pd Pd Pd Pd Pd Pd Pd Pd Pd Pd Pd Pd Pd Pd Pd Pd Pd Pd Pd Pd Pd Pd Pd Pd Pd Pd Pd Pd Pd Pd Pd Pd Pd Pd Pd Pd Pd Pd Pd Pd Pd Pd Pd Pd Pd Pd Pd Pd Pd Pd Pd Pd Pd Pd Pd Pd Pd Pd Pd Pd Pd Pd Pd Pd Pd Pd Pd Pd Si Ni Si Si Ni Si Si Ni Si Si Ni Si Si Ni Si Si Ni Si Si Ni Si Si Ni Si Si Ni Si Si Ni Si Si Ni Si Si Ni Si Si Ni Si Si Ni Si Si Ni Si Si Ni Si Si Ni Si Si Ni Si Si Ni Si Si Ni Si Si Ni Si Si Ni Si Si Ni Si Si Ni Si Si Ni Si Si Ni Si Si Ni Si Si Ni Si", "substrate_atoms": 78, "positions_from_the_learned_potential_A": [[-4.13, -3.98, 7.21], [-5.51, -3.19, 9.47], [-6.89, -2.39, 11.7], [-4.14, -3.99, 13.93], [-5.46, -3.21, 16.22], [-5.5, -4.76, 19.28], [-5.51, -1.59, 7.21], [-6.89, -0.8, 9.47], [-8.27, 0.0, 11.7], [-5.48, -1.59, 13.95], [-6.83, -0.81, 16.15], [-6.91, -2.43, 18.35], [-6.89, 0.8, 7.21], [-8.27, 1.59, 9.47], [0.0, 0.0, 11.7], [-6.87, 0.79, 13.93], [-8.25, 1.6, 16.11], [-8.3, -0.06, 18.26], [-2.75, -1.59, 7.21], [-4.13, -0.8, 9.47], [-5.51, 0.0, 11.7], [-2.76, -1.57, 13.93], [-4.11, -0.78, 16.31], [-4.04, -2.41, 18.54], [-4.13, 0.8, 7.21], [-5.51, 1.59, 9.47], [-6.89, 2.39, 11.7], [-4.13, 0.8, 14.0], [-5.51, 1.57, 16.31], [-5.56, -0.08, 18.68], [-5.51, 3.18, 7.21], [-6.89, 3.97, 9.47], [-5.51, -4.77, 11.7], [-5.53, 3.16, 13.94], [-6.93, 3.96, 16.21], [-6.95, 2.34, 18.55], [-1.38, 0.8, 7.21], [-2.75, 1.59, 9.47], [-4.13, 2.39, 11.7], [-1.39, 0.83, 13.95], [-2.77, 1.61, 16.31], [-2.65, 0.0, 18.67], [-2.75, 3.18, 7.21], [-4.13, 3.97, 9.47], [-5.51, 4.77, 11.7], [-2.77, 3.17, 13.93], [-4.17, 3.94, 16.13], [-4.17, 2.48, 18.66], [-4.13, 5.57, 7.21], [-5.51, 6.36, 9.47], [-4.13, -2.39, 11.7], [-4.15, 5.55, 13.88], [-5.52, 6.38, 16.1], [-5.53, 4.82, 18.34], [-8.26, 3.18, 7.21], [-6.89, -5.57, 9.47], [-1.38, 2.39, 11.7], [-8.27, 3.19, 13.93], [-6.88, -5.52, 16.22], [-9.59, 2.39, 18.35], [-6.89, -3.98, 7.21], [-1.38, 3.97, 9.47], [-2.76, 4.77, 11.7], [-6.87, -3.97, 13.93], [-1.37, 3.97, 16.1], [-1.39, 2.47, 18.54], [-8.26, -1.59, 7.21], [-2.75, 6.36, 9.47], [-4.13, 7.16, 11.7], [-8.24, -1.59, 13.88], [-2.75, 6.37, 16.01], [-2.79, 4.83, 18.24], [-2.75, 7.95, 7.21], [-1.38, -0.8, 9.47], [-2.76, -0.0, 11.7], [-2.76, 7.98, 13.88], [-1.38, -0.74, 16.14], [-4.05, 7.16, 18.25], [-3.91, -1.34, 31.19], [-5.88, -0.43, 30.41], [-5.68, -2.59, 29.67], [-5.88, -0.43, 28.12], [-5.68, -2.59, 27.3], [-3.91, -1.34, 26.53], [-5.7, -2.6, 24.99], [-3.92, -1.36, 24.24], [-5.89, -0.43, 23.48], [-3.94, -1.36, 21.93], [-5.87, -0.39, 21.27], [-5.66, -2.41, 20.25], [-5.49, -4.75, 31.19], [-7.46, -3.84, 30.41], [-0.37, 1.16, 29.67], [-7.45, -3.84, 28.12], [-0.37, 1.16, 27.3], [-5.49, -4.75, 26.53], [-0.36, 1.15, 24.99], [-5.49, -4.75, 24.22], [-7.44, -3.84, 23.37], [-5.49, -4.75, 21.87], [-7.43, -3.84, 21.1], [-0.54, 1.1, 20.26], [-4.5, 5.14, 31.19], [-3.72, -3.5, 30.41], [-6.27, 3.89, 29.67], [-3.71, -3.5, 28.12], [-6.27, 3.88, 27.3], [-4.5, 5.13, 26.53], [-6.27, 3.9, 24.99], [-4.5, 5.16, 24.18], [-3.72, -3.51, 23.37], [-4.49, 5.16, 21.78], [-3.75, -3.52, 21.1], [-6.15, 3.77, 20.26], [-2.93, 8.55, 31.19], [-2.14, -0.09, 30.41], [-4.7, 7.3, 29.67], [-2.14, -0.09, 28.12], [-4.7, 7.29, 27.3], [-2.93, 8.54, 26.53], [-4.69, 7.29, 24.99], [-2.91, 8.53, 24.18], [-2.14, -0.1, 23.48], [-2.92, 8.52, 21.79], [-2.19, -0.09, 21.27], [-2.11, -2.14, 20.29], [-6.08, 1.73, 31.19], [-8.05, 2.64, 30.41], [-7.85, 0.48, 29.67], [-8.05, 2.63, 28.12], [-7.85, 0.48, 27.3], [-6.08, 1.73, 26.53], [-7.86, 0.46, 24.99], [-6.09, 1.74, 24.24], [-8.06, 2.65, 23.37], [-6.09, 1.76, 21.93], [-8.06, 2.67, 21.1], [-7.69, 0.57, 20.29], [-2.34, 2.07, 31.19], [-4.31, 2.98, 30.41], [-4.11, 0.82, 29.67], [-4.31, 2.97, 28.12], [-4.11, 0.82, 27.3], [-2.34, 2.07, 26.53], [-4.11, 0.82, 24.99], [-2.32, 2.07, 24.24], [-4.3, 2.98, 23.47], [-2.31, 2.07, 21.92], [-4.29, 2.95, 21.26], [-4.12, 0.82, 20.33], [-7.65, -1.68, 31.19], [-2.73, 6.39, 30.41], [-2.53, 4.23, 29.67], [-2.73, 6.38, 28.12], [-2.53, 4.23, 27.3], [-7.65, -1.68, 26.53], [-2.54, 4.24, 24.99], [-7.68, -1.69, 24.18], [-2.73, 6.39, 23.3], [-7.68, -1.68, 21.79], [-2.74, 6.39, 20.96], [-2.55, 4.05, 20.29]], "relaxed_positions_A": [[-4.13, -3.98, 7.21], [-5.51, -3.19, 9.47], [-6.89, -2.39, 11.7], [-4.14, -3.98, 13.94], [-5.47, -3.18, 16.22], [-5.52, -4.75, 19.34], [-5.51, -1.59, 7.21], [-6.89, -0.8, 9.47], [-8.27, 0.0, 11.7], [-5.48, -1.57, 13.96], [-6.84, -0.78, 16.16], [-6.91, -2.42, 18.38], [-6.89, 0.8, 7.21], [-8.27, 1.59, 9.47], [0.0, 0.0, 11.7], [-6.88, 0.82, 13.94], [-8.27, 1.64, 16.12], [-8.32, -0.03, 18.26], [-2.75, -1.59, 7.21], [-4.13, -0.8, 9.47], [-5.51, 0.0, 11.7], [-2.77, -1.55, 13.94], [-4.11, -0.76, 16.32], [-4.08, -2.39, 18.58], [-4.13, 0.8, 7.21], [-5.51, 1.59, 9.47], [-6.89, 2.39, 11.7], [-4.14, 0.82, 14.02], [-5.53, 1.6, 16.32], [-5.58, -0.04, 18.67], [-5.51, 3.18, 7.21], [-6.89, 3.97, 9.47], [-5.51, -4.77, 11.7], [-5.54, 3.17, 13.96], [-6.95, 3.98, 16.22], [-6.96, 2.36, 18.6], [-1.38, 0.8, 7.21], [-2.75, 1.59, 9.47], [-4.13, 2.39, 11.7], [-1.4, 0.86, 13.96], [-2.77, 1.65, 16.32], [-2.69, 0.01, 18.66], [-2.75, 3.18, 7.21], [-4.13, 3.97, 9.47], [-5.51, 4.77, 11.7], [-2.78, 3.2, 13.94], [-4.19, 3.97, 16.15], [-4.18, 2.49, 18.67], [-4.13, 5.57, 7.21], [-5.51, 6.36, 9.47], [-4.13, -2.39, 11.7], [-4.16, 5.56, 13.89], [-5.53, 6.4, 16.11], [-5.56, 4.84, 18.37], [-8.26, 3.18, 7.21], [-6.89, -5.57, 9.47], [-1.38, 2.39, 11.7], [-8.29, 3.22, 13.94], [-6.89, -5.47, 16.23], [-9.61, 2.42, 18.37], [-6.89, -3.98, 7.21], [-1.38, 3.97, 9.47], [-2.76, 4.77, 11.7], [-6.88, -3.94, 13.94], [-1.37, 4.01, 16.12], [-1.41, 2.48, 18.6], [-8.26, -1.59, 7.21], [-2.75, 6.36, 9.47], [-4.13, 7.16, 11.7], [-8.25, -1.56, 13.88], [-2.76, 6.41, 16.01], [-2.8, 4.86, 18.25], [-2.75, 7.95, 7.21], [-1.38, -0.8, 9.47], [-2.76, 0.0, 11.7], [-2.78, 8.01, 13.88], [-1.4, -0.7, 16.14], [-4.08, 7.18, 18.25], [-3.93, -1.33, 31.26], [-5.9, -0.42, 30.49], [-5.7, -2.58, 29.75], [-5.9, -0.42, 28.2], [-5.7, -2.58, 27.38], [-3.93, -1.33, 26.61], [-5.71, -2.59, 25.06], [-3.93, -1.35, 24.3], [-5.9, -0.42, 23.51], [-3.96, -1.35, 21.96], [-5.89, -0.38, 21.28], [-5.68, -2.44, 20.31], [-5.5, -4.74, 31.26], [-7.47, -3.83, 30.49], [-0.39, 1.17, 29.75], [-7.47, -3.83, 28.2], [-0.39, 1.17, 27.38], [-5.5, -4.74, 26.61], [-0.37, 1.15, 25.06], [-5.5, -4.74, 24.31], [-7.45, -3.84, 23.43], [-5.5, -4.74, 21.95], [-7.44, -3.85, 21.17], [-0.53, 1.1, 20.3], [-4.52, 5.15, 31.26], [-3.73, -3.49, 30.49], [-6.29, 3.9, 29.75], [-3.73, -3.49, 28.2], [-6.29, 3.9, 27.38], [-4.52, 5.15, 26.61], [-6.28, 3.91, 25.06], [-4.5, 5.16, 24.25], [-3.73, -3.51, 23.43], [-4.5, 5.16, 21.84], [-3.76, -3.52, 21.17], [-6.17, 3.79, 20.3], [-2.95, 8.56, 31.26], [-2.16, -0.08, 30.49], [-4.72, 7.31, 29.75], [-2.16, -0.08, 28.2], [-4.72, 7.31, 27.38], [-2.95, 8.56, 26.61], [-4.7, 7.3, 25.06], [-2.92, 8.53, 24.25], [-2.15, -0.1, 23.5], [-2.94, 8.53, 21.84], [-2.2, -0.11, 21.27], [-2.1, -2.19, 20.32], [-6.1, 1.74, 31.26], [-8.06, 2.65, 30.49], [-7.87, 0.49, 29.75], [-8.06, 2.65, 28.2], [-7.87, 0.49, 27.38], [-6.09, 1.74, 26.61], [-7.87, 0.48, 25.06], [-6.1, 1.75, 24.31], [-8.07, 2.66, 23.44], [-6.1, 1.77, 21.97], [-8.07, 2.68, 21.18], [-7.74, 0.58, 20.32], [-2.36, 2.08, 31.26], [-4.32, 2.99, 30.49], [-4.13, 0.83, 29.75], [-4.32, 2.99, 28.2], [-4.13, 0.83, 27.38], [-2.35, 2.08, 26.61], [-4.12, 0.83, 25.05], [-2.33, 2.07, 24.31], [-4.3, 2.99, 23.5], [-2.32, 2.06, 21.96], [-4.28, 2.96, 21.27], [-4.13, 0.82, 20.35], [-7.67, -1.67, 31.26], [-2.75, 6.4, 30.49], [-2.55, 4.24, 29.75], [-2.75, 6.4, 28.2], [-2.55, 4.24, 27.38], [-7.67, -1.67, 26.61], [-2.55, 4.24, 25.06], [-7.68, -1.68, 24.25], [-2.74, 6.39, 23.34], [-7.69, -1.67, 21.84], [-2.74, 6.39, 21.02], [-2.53, 4.07, 20.31]], "largest_force_eV_per_A": 0.018}, "run_times": ["structure search with the learned potential PET-MAD and D3 (162 atoms): 195 s on 16 vCPUs (Intel Xeon).", "r²SCAN+rVV10 relaxation of a slab in our DFT code, 3 runs (78 to 162 atoms): 64 to 640 s each on 16 vCPUs (Intel Xeon).", "r²SCAN+rVV10 single point of a slab in our DFT code, 3 runs (78 to 162 atoms): 57 to 733 s each on 16 vCPUs (Intel Xeon)."]}